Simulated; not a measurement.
{"formula": "NaTmS2", "space_group": "R-3m", "property": "surface energy and band edges", "of": {"face": "(1 0 -1 1)", "termination": "half a plane of Na, with S at 0.81 Å beneath it as cut"}, "method": {"name": "r²SCAN on a slab, with HSE06 for the band edges that are marked so", "program": "our DFT code", "known_error": "In our tests on ten faces, ionisation energies were on average 0.4 eV off in HSE06 and 0.8 in r²SCAN, and up to 1.1 and 1.7 too low (MgO), and seven faces' affinities 0.3 and 0.4 eV off on average, and up to 0.9 and 1.2; the surface energy is untested."}, "notes": ["The band edges are the crystal's own, and leave out the face's states in the gap.", "The cut leaves half of one plane on each side, and a face that ends in a whole plane can have very different values.", "The cut breaks 11.4 Na–S (2.90 Å) and 7.6 Tm–S (2.70 Å) bonds per nm², for the two new faces together.", "The band edges leave out the 4f levels of Tm, which may really lie in the gap and set the ionisation energy or the affinity.", "The slab is bare and stoichiometric. A learned potential (PET-OMat) chose its cut and starting positions, from which r²SCAN relaxed it, with its middle held. A reconstruction may have been missed.", "The remaining notes are on the crystal's structure and ground state.", "Tm is calculated as trivalent, with its 4f electrons held in the core, so their moment and levels are left out. Its PAW file is pslibrary's, regenerated with an added f projector that was set by agreement with VASP.", "Tm's empty 4f level may really lie below the conduction band, and narrow the gap.", "The gap in r²SCAN is usually too narrow, unless a real 4f level lies inside it."], "caution": "The crystal's structure or ground state is in some doubt; see the notes after the results.", "values": {"surface_energy_J_per_m2": 0.79, "ionisation_energy_eV": 5.39, "electron_affinity_eV": 2.65, "ionisation_energy_hse06_eV": 5.73, "electron_affinity_hse06_eV": 2.45, "gap_at_face_eV": 2.63, "filled_surface_states_above_valence_top_eV": 0.12, "tensile_surface_stress_averaged_over_directions_N_per_m": 0.2, "outer_atoms_move_out_from_slab_middle_A": {"Na": -0.21}}, "structure": {"cell": {"a": 3.912, "c": 19.817}, "sites": [["Na", "3a", 0, 0, 0], ["Tm", "3b", 0, 0, 0.5], ["S", "6c", 0, 0, 0.2418]], "relaxed_in": "r²SCAN", "starting_structure": "a measured one from the Crystallography Open Database", "slab": {"atoms": 56, "thickness_A": 23.4, "surface_cell": {"a": 6.98, "b": 7.82, "gamma": 73.7}}}, "ground_state": {"method": "r²SCAN", "program": "our DFT code", "energy_above_hull_meV_per_atom": 0, "magnetic_order_without_4f_moments": "none"}, "notes_on_the_results": {"notes": ["The remaining notes are on the crystal's structure and ground state.", "Learned potentials relaxed some other structures of this formula and put them higher, and DFT didn't calculate them, so one may still be lower."]}, "run_times": {"this_property": ["The learned potential PET-OMat, first guess at the structure, which DFT may not use (4 atoms): 15 s on 4 vCPUs (AMD EPYC).", "The learned potential PET-OMat, screening and relaxations of candidate slabs, 3 runs (at most 128 atoms): from 31 s (1 face) to 2.8 min (13 faces) on 16 vCPUs, summing to 3.8 min.", "Our DFT code, r²SCAN relaxation in a fixed cell, 6 runs (cell with vacuum): from 7 s (24 atoms, 15 k-points, 2 steps) to 62 s (40 atoms, 9 k-points, 4 steps) on 16 vCPUs, summing to 2.5 min.", "Our DFT code, r²SCAN single point, 8 runs: from 7 s (4 atoms, 162 k-points) to 26 s (24 atoms, 18 k-points, cell with vacuum) on 4 vCPUs (Intel Xeon), summing to 2.1 min.", "Our DFT code, r²SCAN single point, 4 runs (cell with vacuum): from 9 s (32 atoms, 18 k-points) to 39 s (56 atoms, 9 k-points) on 16 vCPUs, summing to 96 s.", "Our DFT code, r²SCAN single point with band energies, 3 runs (cell with vacuum): from 22 s (24 atoms, 18 k-points, bands at 26 k-points) to 41 s (32 atoms, 18 k-points, bands at 26 k-points) on 16 vCPUs, summing to 97 s.", "Our DFT code, r²SCAN single point with band energies (4 atoms, 108 k-points, bands at 1 k-point): 4 s on 4 vCPUs (Intel Xeon).", "Our DFT code, HSE06 single point with band energies (4 atoms, 108 k-points, bands at 1 k-point): 34 s on 16 vCPUs (AMD EPYC).", "Our DFT code, HSE06 single point, 3 runs (cell with vacuum): from 3.4 min (16 atoms, 8 k-points) to 15 min (40 atoms, 4 k-points) on 16 vCPUs (Intel Xeon), summing to 25 min.", "Together these used 9.4 vCPU-hours.", "These runs were for 3 cuts of its faces together."]}}